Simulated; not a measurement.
{"formula": "Na2EuF6", "space_group": "Amm2", "property": "relaxed structure and formation energy", "method": {"name": "r²SCAN", "program": "dft", "known_error": "On oxides and halides in our tests, it missed measured formation enthalpies by 0.07 eV per atom and volumes by 1% on average. Its competing phases and elements may have used any of our builds. Put on one zero, their energies agreed within 0.13 meV per atom in nine of ten, but about one magnetic run in fifty ended in another state."}, "notes": ["A learned potential took the relaxation's first steps, and DFT finished it. No distortion of lower symmetry was looked for, except any that an order of spins or orbitals brings, so the crystal may be unstable against one.", "The hull is built from a list of measured and predicted phases of these elements, in the same method. Most of those were relaxed by a learned potential and then loosely by DFT, which in a few left the potential's cell as it was.", "A label such as F1 counts that element's sites, in the structure's order.", "The formation energy is relative to bcc Na, distorted bcc Eu (antiferromagnetic in r²SCAN) and F₂ molecules.", "r²SCAN puts Eu's filled 4f levels too high, which narrows the gap of a compound of divalent Eu or closes it, and its volume can be 5% too small. It also binds trivalent Eu too weakly, by about 0.6 eV for each Eu atom beyond its usual error, in our test against measurement.", "Beside the open 4f shell of trivalent Ce, Eu or Yb, the gap in r²SCAN usually opens at the 4f levels, and was 4 to 8 times too narrow in our tests on five oxides.", "r²SCAN can choose the wrong magnetic order, or give one to a crystal that really has none."], "caution": "Some of these results are doubtful; see the notes after them.", "values": {"formation_energy_eV_per_atom": -3.079, "energy_above_hull_meV_per_atom": 38, "cohesive_energy_eV_per_atom": 4.15, "band_gap_eV": 0.06, "gap_is_direct": false, "least_direct_gap_eV": 0.11, "density_g_per_cm3": 4.73, "volume_Å3_per_atom": 12.17, "magnetic_order": "ferromagnetic", "kind_of_order_is_decided_in_this_method": true, "net_moment_μB_per_formula_unit": 5.0, "dimensions_of_bonding": 3, "is_polar": true, "nearest_neighbours_Å": {"Eu–F": 2.22, "Na–F": 2.25}, "neighbours": {"Na": "9 F at 2.25 to 2.69 Å", "Eu": "9 F at 2.22 to 2.34 Å", "F1": "2 Na at 2.26 Å and 2 Eu at 2.34 Å", "F2": "1 Eu at 2.22 Å and 4 Na at 2.59 Å", "F3": "2 Na at 2.25 and 2.26 Å and 2 Eu at 2.33 Å", "F4": "1 Eu at 2.24 Å and 4 Na (2 at 2.49 and 2 at 2.69 Å)"}, "shortest_distances_of_other_pairs_Å": {"Na–Na": 3.42, "Eu–Eu": 3.6, "Na–Eu": 3.86}, "lowest_mixture_of_other_formulas": [{"formula": "NaEuF4", "space_group": "I4_1/amd", "share_of_atoms": 0.667, "formation_energy_eV_per_atom": -3.683, "structure_is_by_analogy": true}, {"formula": "NaF", "space_group": "Fm-3m", "share_of_atoms": 0.222, "formation_energy_eV_per_atom": -2.951, "structure_is_from": "the Materials Project"}, {"formula": "F2", "space_group": "C2/c", "share_of_atoms": 0.111, "formation_energy_eV_per_atom": -0.048, "structure_is_from": "the Materials Project"}], "energy_above_that_mixture_meV_per_atom": 38}, "structure": {"cell": {"a": 3.6, "b": 10.256, "c": 5.932}, "sites": [["Na", "4d", 0, 0.1669, 0], ["Eu", "2b", 0.5, 0, 0.4993], ["F", "2a", 0, 0, 0.7513], ["F", "2b", 0.5, 0, 0.1245], ["F", "4d", 0, 0.125, 0.3728], ["F", "4e", 0.5, 0.196, 0.6665]], "relaxed_in": "r²SCAN", "before_relaxation": {"source": "a guess, made by putting other elements into another crystal's structure, and relaxing or resizing it with learned potentials", "space_group": "P321", "cell": {"a": 5.908, "c": 3.586}, "sites": [["Na", "2d", "1/3", "2/3", 0.4618], ["Eu", "1a", 0, 0, 0], ["F", "3e", 0.6211, 0, 0], ["F", "3f", 0.252, 0, 0.5]]}}, "notes_on_the_results": {"notes": ["The crystal's relaxation began in space group P321 with 9 atoms in the primitive cell, and didn't keep that symmetry.", "Through its 9 F, Na shares faces with 5 Na, edges with 6 Eu, and corners with 6 Na. Through its 9 F, Eu shares faces with 2 Eu, and edges with 12 Na.", "Another structure of this formula, one built by analogy with a form of Na₂CeF₆, in space group C2, lies 4 meV per atom below the crystal, which counts as a tie, and its volume is about 2% larger.", "Its Eu has a moment of about 6 μB, which marks it as trivalent, or nearly so. The real trivalent ion has no moment in its ground state, since its orbital moment, which is left out here, cancels its spin. r²SCAN also puts its one empty majority-spin 4f level at or just above the Fermi level, which closes any real gap or makes it far too narrow.", "The starting structure's symmetry leaves electrons in a partly filled degenerate level, so strains that split it were tried too, and led to this state.", "Spin–orbit coupling, which the search of orders leaves out, splits an f shell's levels by itself, so the real crystal may gain nothing by distorting.", "The band gap is indirect, from a point near k = (0.37, 0.44, 0.52) to Γ. Both edges of the gap belong to the majority spin. The least direct gap within one spin lies at Γ. Here k is in the reciprocal axes of the conventional cell."]}, "run_times": {"relaxation_and_ground_state": ["The learned potential PET-OMat, first guess at the structure, which DFT may not use (9 atoms): 6 s on 4 vCPUs (AMD EPYC).", "r²SCAN single point, 8 runs (spin-polarised): from 24 s (9 atoms, 144 k-points, light settings) to 52 s (9 atoms, 252 k-points, light settings) on 4 vCPUs, summing to 5.0 min.", "r²SCAN single point, 2 runs (spin-polarised, light settings): 9 s (18 atoms, 72 k-points) and 30 s (36 atoms, 50 k-points) on 16 vCPUs (AMD EPYC).", "r²SCAN relaxation, 2 runs (9 atoms, spin-polarised): 69 s (1,050 k-points, 2 steps) and 1.9 min (360 k-points, 12 steps) on 16 vCPUs (Intel Xeon).", "r²SCAN single point, 9 runs (spin-polarised, light settings): from 8 s (18 atoms, 128 k-points) to 43 s (36 atoms, 96 k-points) on 16 vCPUs, summing to 2.4 min.", "r²SCAN single point, 5 runs (9 atoms, spin-polarised, light settings): from 12 s (144 k-points) to 25 s (168 k-points) on 4 vCPUs, summing to 91 s.", "r²SCAN relaxation, 6 runs (spin-polarised): from 31 s (18 atoms, 160 k-points, 2 steps) to 1.9 min (18 atoms, 180 k-points, 9 steps) on 16 vCPUs (Intel Xeon), summing to 5.3 min.", "r²SCAN single point with band energies, 2 runs (9 atoms, 840 k-points, spin-polarised): 33 s (bands at 44 k-points) and 60 s (bands at 527 k-points) on 16 vCPUs (Intel Xeon).", "Together these used 3.9 vCPU-hours."]}}